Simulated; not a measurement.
{"formula": "La2Rh2Zn", "space_group": "P4/mbm", "property": "electric field gradients and quadrupole couplings", "method": {"name": "r²SCAN", "program": "dft", "known_error": "In our tests on 74 crystals, 83 quadrupole couplings of various elements lay typically 10% from the measured ones, and within 25% four times in five, though small ones can be far off."}, "notes": ["The gradients are for atoms at rest. Vzz is the tensor's principal value of largest size. A coupling is the size of eQVzz/h, for the isotope's tabulated quadrupole moment Q (Stone, IAEA, INDC(NDS)-0833, 2021)."], "caution": "Some of these results are doubtful; see the notes after them.", "structure": {"cell": {"a": 7.435, "c": 4.007}, "sites": [["La", "4g", 0.1723, 0.6723, 0], ["Rh", "4h", 0.3605, 0.8605, 0.5], ["Zn", "2b", 0, 0, 0.5]], "relaxed_in": "r²SCAN", "starting_structure": "a calculated one from the Alexandria database"}, "values": {"sites": {"La": {"Vzz_1e21_V_per_m2": -11.8, "asymmetry": 0.84, "Vzz_axis": "along c", "isotope": "139La", "quadrupole_coupling_size_MHz": 58.6, "highest_NQR_line_MHz": 11.6}, "Rh": {"Vzz_1e21_V_per_m2": 9.81, "asymmetry": 0.22}, "Zn": {"Vzz_1e21_V_per_m2": 5.06, "asymmetry": 0.0, "isotope": "67Zn", "quadrupole_coupling_size_MHz": 14.9, "highest_NQR_line_MHz": 4.48}}}, "ground_state": {"method": "r²SCAN", "program": "dft", "energy_above_hull_meV_per_atom": 113, "magnetic_order": "none"}, "notes_on_the_results": {"notes": ["At Rh and Zn, a coarser mesh of k-points may change the gradient by up to a quarter, or by 0.04 × 10²¹ V/m² where it is small.", "Where the asymmetry is near 1, Vzz's sign and axis say little.", "The remaining notes are on the crystal's structure and ground state.", "Another structure of this formula, one from Alexandria in space group C2/c, lies 92 meV per atom below the crystal."]}, "run_times": {"this_property": ["r²SCAN single point with electric field gradients (10 atoms, 1,782 k-points): 28 s on 16 vCPUs (Intel Xeon).", "r²SCAN single point with electric field gradients (10 atoms, 792 k-points): 58 s on 4 vCPUs (Intel Xeon).", "Together these used 11 vCPU-minutes."]}}